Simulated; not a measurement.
{"material": "amorphous ZrSiO₄", "defect": "Nb in place of Zr", "method": "These results are calculated by density functional theory, in the hybrid HSE06 unless a key names another functional. The film is modelled by 6 periodic cells, with no surface, which were chosen from 8 for a low energy, a wide gap and few dangling bonds. First the learned potential PET-MAD-S 1.6 quenched them from the melt at about 70 K/ps, with springs to keep hot anions from pairing. r²SCAN then aged each by keeping whichever of over 100 local disturbances lowered it, and r²SCAN+rVV10 relaxed it to zero stress. Plain r²SCAN then relaxed its atoms once more. Each site is a random Zr atom of a cell. The film only relaxes about the defect, and isn't melted or annealed with it, so an impurity that was there during growth may be bonded otherwise. Our plane-wave PAW DFT code relaxed each charge at fixed volume and spin, first in r²SCAN (500 eV) from distorted starts and from the neighbouring charges' structures, and then in HSE06 (450 eV) from the best of those, at Γ. Spin–orbit coupling and zero-point motion are left out. Charged cells have Kumagai and Oba's correction, and vertical levels that of Gake et al., both in our own code, with the film's dielectric constants from perturbation theory in r²SCAN, at Γ in one to three of its cells.", "known_error": "In our tests, mostly on vacancies, H and main-group guests in oxides and nitrides, a site's thermodynamic level in HSE06 moved by 0.05 eV in VASP at the same structures (root mean square), by 0.2 in a cell four times as large, and by 0.2 with 60% more starts, which moved a mean of six sites by 0.1. Most hardly moved, and a few by 1 eV or more. Those starts moved HSE06's vertical levels by 0.4 eV, and formation energies in both HSE06 and r²SCAN by 0.2, apart from two sites in Si₃N₄. Where we compared them, HSE06's gaps of such cells lay from about 1.5 eV under measured ones (SiO₂ and AlN) to about 1 over (Nb₂O₅), so whether a level near an edge is in a real film's gap isn't settled.", "check_against_measurements": "In HSE06, eleven vertical levels in amorphous oxides were 0.9 eV from measured absorption, photoemission and detrapping energies (root mean square), which misses our bar of 0.6, though an absorption also has the attraction that these leave out. The error in a change was 1.2 eV, against 2.1 for predicting none. HSE06's thermodynamic levels in two silicate glasses failed against redox potentials in melts: under 80% of pairs were in order, and changes were worse than predicting none. A melt compensates each charge and these cells don't, and the errors follow the defect's charge, by about 1 eV for each unit.", "definitions": "A level is the Fermi level at which two relaxed charges are equal in energy, whatever barrier lies between them. A vertical level keeps the atoms of its first charge, and has no attraction between electron and hole. Each method's edges are its own highest filled and lowest empty levels of the same cell with nothing added. They can be tail states, and they and the film's own traps can lie on the miscoordinated atoms that a fast quench leaves. U is the level at which a charge gains an electron less that at which it loses one. It is given only at sites where every carrier is on or beside the defect, and the spin on the Nb changes in both steps with no bond between anions made or broken, so its mean needn't be the difference of the mean levels. A carrier counts as spread if under about half of it lies in a sphere of 15 atoms' volume. So small a cell can't hold a shallow, hydrogen-like state. A state with no unpaired electron is spin-restricted. Each method has its own state of each charge, which is the lowest that it found, except that one with a spread carrier has to be 0.7 eV lower to count, and one with a carrier trapped elsewhere 0.5 eV. Charges that weren't tried can be lower, as the film itself can trap further carriers. A bond is any contact within 0.45 Å of the covalent radii's sum that no third atom bridges at over 80°. Formation energies have the Fermi level at the method's own valence edge, and exchange atoms with bcc Nb and ω-Zr. They leave out what the glass itself gained, where undoing the defect shows a gain. If the Nb held all the change, its formal valence would be the charge plus 4. An atom's spin or share is that in its Voronoi cell.", "charges_tried": ["+1", "0", "−1"], "site": "3 of 6", "place_angstrom": [3.42, 6.66, 7.9], "bonds_of_the_Zr_that_was_there_in_r2scan": "O at 1.98, O at 1.99, O at 1.99, O at 2.15, O at 2.19 Å", "the_host_cells_atoms_by_number_of_bonds_in_r2scan": {"O": {"2": 35, "3": 36, "4": 1}, "Si": {"4": 18}, "Zr": {"5": 2, "6": 12, "7": 4}}, "structure_before_relaxing_made_from_the_r2scan_host": {"lattice_angstrom": [[10.848, -0.002, -0.094], [0.002, 11.508, -0.171], [-0.094, -0.176, 11.243]], "positions_angstrom": {"O1": [0.78, 3.13, 5.16], "O2": [8.02, 4.83, 6.69], "O3": [3.99, 6.51, 6.01], "O4": [7.89, 0.67, 5.81], "O5": [2.69, 11.34, 8.39], "O6": [3.62, 6.67, 0.74], "O7": [9.21, 7.22, 9.17], "O8": [5.0, 9.96, 8.96], "O9": [8.06, 8.43, 2.76], "O10": [6.27, 6.5, 0.48], "O11": [8.39, 2.78, 8.98], "O12": [2.01, 3.77, 9.98], "O13": [9.93, 1.72, 6.6], "O14": [1.41, 6.09, 8.55], "O15": [4.26, 0.64, 5.85], "O16": [6.31, 8.15, 7.55], "O17": [3.59, 4.4, 3.79], "O18": [5.92, 10.49, 6.37], "O19": [2.33, 8.51, 7.72], "O20": [8.98, 3.4, 0.19], "O21": [10.34, 4.21, 2.33], "O22": [10.35, 4.62, 9.74], "O23": [9.97, 0.84, 4.06], "O24": [1.38, 7.99, 1.55], "O25": [10.65, 4.18, 7.25], "O26": [-0.04, 9.41, 8.21], "O27": [10.43, 7.43, 3.07], "O28": [1.72, 0.41, 10.93], "O29": [10.73, 1.99, 9.95], "O30": [5.35, 2.07, 4.16], "O31": [4.7, 7.31, 9.29], "O32": [9.02, 5.8, 1.0], "O33": [6.46, 0.85, 8.43], "O34": [1.26, 10.71, 3.89], "O35": [2.81, 1.86, 3.83], "O36": [6.04, 3.16, 10.44], "O37": [8.55, 5.71, 4.28], "O38": [10.49, 9.04, 5.04], "O39": [7.59, 8.79, 5.36], "O40": [4.85, 2.76, 1.59], "O41": [5.09, 6.25, 2.82], "O42": [9.86, 6.91, 6.44], "O43": [4.05, 2.05, 8.38], "O44": [5.1, 8.67, 1.5], "O45": [7.59, 5.12, 9.41], "O46": [1.25, 6.22, -0.11], "O47": [9.02, -0.09, 9.77], "O48": [3.81, 4.74, 8.21], "O49": [2.45, 8.43, 10.49], "O50": [1.62, 5.68, 3.09], "O51": [8.16, 10.02, 7.68], "O52": [7.44, 3.96, 2.23], "O53": [3.29, 8.52, 3.32], "O54": [0.8, 0.64, 2.0], "O55": [7.84, 10.41, 0.95], "O56": [4.06, 1.56, -0.35], "O57": [8.59, 3.05, 4.76], "O58": [6.32, 4.44, 4.81], "O59": [9.15, 1.08, 1.29], "O60": [1.45, 2.14, 7.64], "O61": [3.57, 10.86, 1.86], "O62": [10.12, 10.1, 2.32], "O63": [6.59, 1.1, 0.5], "O64": [7.26, 12.07, 2.9], "O65": [7.05, 8.5, 10.0], "O66": [6.07, 3.52, 7.81], "O67": [5.33, 10.14, 3.67], "O68": [1.95, 2.95, 1.56], "O69": [1.73, 7.52, 5.07], "O70": [9.23, 8.39, 0.35], "O71": [3.9, 3.2, 6.08], "O72": [0.03, 9.95, 10.64], "Si73": [4.3, 9.6, 2.57], "Si74": [7.0, 9.33, 6.71], "Si75": [9.64, 3.15, 10.04], "Si76": [2.3, 7.48, 0.33], "Si77": [6.91, 3.65, 9.17], "Si78": [5.07, 7.05, 1.38], "Si79": [0.38, 2.84, 6.69], "Si80": [5.72, 8.52, 9.04], "Si81": [8.79, 9.31, 1.65], "Si82": [0.07, 11.42, 3.08], "Si83": [4.45, 3.42, 7.59], "Si84": [8.87, 4.24, 1.58], "Si85": [7.67, 0.48, 1.53], "Si86": [1.13, 5.06, 9.76], "Si87": [9.09, 1.59, 5.17], "Si88": [3.94, 2.0, 4.99], "Si89": [7.89, 4.5, 5.12], "Si90": [5.47, 2.21, 0.18], "Zr91": [10.52, 0.35, 11.28], "Zr92": [8.9, 7.65, 4.44], "Zr93": [1.15, 8.77, 3.56], "Zr94": [3.38, 6.45, 4.18], "Zr95": [7.85, 6.7, 10.78], "Zr96": [2.25, 1.83, 9.44], "Zr97": [9.21, 9.27, 9.5], "Zr98": [0.13, 6.18, 1.83], "Zr99": [1.64, 3.61, 3.38], "Zr100": [9.36, 5.58, 7.84], "Zr101": [8.28, 0.62, 8.04], "Zr102": [1.72, 9.8, 9.26], "Zr103": [4.66, 0.03, 7.9], "Zr104": [5.54, 4.06, 3.07], "Zr105": [2.9, 1.21, 1.49], "Zr106": [0.54, 8.17, 6.65], "Zr107": [6.13, 11.68, 4.51], "Nb108": [3.42, 6.66, 7.9]}}, "gap_in_hse06_ev": 5.61, "gap_in_r2scan_ev": 4.39, "levels": [{"charges": "+1/0", "above_valence_edge_in_hse06_ev": 4.2, "below_conduction_edge_in_hse06_ev": 1.41, "above_valence_edge_in_r2scan_ev": 3.44}, {"charges": "0/−1", "above_valence_edge_in_hse06_ev": 4.94, "below_conduction_edge_in_hse06_ev": 0.67, "above_valence_edge_in_r2scan_ev": 4.03}], "vertical_levels": [{"from_charge": "+1", "to_charge": "0", "above_valence_edge_in_hse06_ev": 5.38, "below_conduction_edge_in_hse06_ev": 0.23}, {"from_charge": "0", "to_charge": "+1", "above_valence_edge_in_hse06_ev": 2.91, "below_conduction_edge_in_hse06_ev": 2.7}, {"from_charge": "−1", "to_charge": "0", "above_valence_edge_in_hse06_ev": 3.55, "below_conduction_edge_in_hse06_ev": 2.06}], "u_by_charge_in_hse06_ev": {"0": 0.74}, "states_in_hse06": [{"charge": "+1", "unpaired_electrons": 0, "lowest_of_the_charges_tried_at_fermi_levels": "below 4.20 eV", "formation_energy_in_r2scan_ev": -0.26, "correction_included_in_hse06_ev": 0.15, "bonds_of_the_added_Nb": "O at 1.82, O at 1.87, O at 1.91, O at 2.00, O at 2.04 Å", "unpaired_electrons_tried_in_either_method": [0], "starts": {"HSE06": 1, "r²SCAN": 8}, "largest_force_ev_per_angstrom": 0.015, "relaxed_positions_of_atoms_that_moved_over_0.15_angstrom": {"O3": [3.82, 6.48, 6.15], "O14": [1.52, 6.0, 8.59], "O16": [6.37, 8.14, 7.4], "O19": [2.35, 8.31, 7.73], "O31": [4.67, 7.25, 9.05], "O39": [7.66, 8.89, 5.25], "O55": [7.64, 10.39, 1.06], "O70": [9.14, 8.51, 0.26], "Si80": [5.74, 8.48, 8.87]}}, {"charge": "0", "unpaired_electrons": 1, "carriers": "on or beside the defect", "lowest_of_the_charges_tried_at_fermi_levels": "above 4.20 eV and below 4.94 eV", "formation_energy_in_r2scan_ev": 3.18, "bonds_of_the_added_Nb": "O at 1.85, O at 1.95, O at 1.95, O at 2.08, O at 2.14 Å", "atoms_with_most_spin": [{"atom": "Nb108", "spin": 0.67}], "other_minima": [{"uncorrected_energy_over_this_in_hse06_ev": 0.1, "unpaired_electrons": 1}], "unpaired_electrons_tried_in_either_method": [1], "starts": {"HSE06": 2, "r²SCAN": 9}, "largest_force_ev_per_angstrom": 0.037, "relaxed_positions_of_atoms_that_moved_over_0.15_angstrom": {"O31": [4.59, 7.28, 9.05], "O39": [7.68, 8.88, 5.29], "O55": [7.63, 10.38, 1.1], "O65": [6.96, 8.41, 9.89], "O70": [9.12, 8.51, 0.28], "Si80": [5.67, 8.46, 8.88], "Nb108": [3.29, 6.54, 7.78]}}, {"charge": "−1", "unpaired_electrons": 0, "carriers": "on or beside the defect", "lowest_of_the_charges_tried_at_fermi_levels": "above 4.94 eV", "formation_energy_in_r2scan_ev": 7.21, "correction_included_in_hse06_ev": 0.14, "bonds_of_the_added_Nb": "O at 1.84, O at 1.92, O at 2.00, O at 2.07 Å", "other_minima": [{"uncorrected_energy_over_this_in_hse06_ev": 0.1, "unpaired_electrons": 0}, {"uncorrected_energy_over_this_in_hse06_ev": 0.13, "unpaired_electrons": 2}], "unpaired_electrons_tried_in_either_method": [0, 2], "starts": {"HSE06": 3, "r²SCAN": 13}, "largest_force_ev_per_angstrom": 0.023, "relaxed_positions_of_atoms_that_moved_over_0.15_angstrom": {"O3": [4.42, 6.69, 5.74], "O9": [8.15, 8.3, 2.8], "O12": [1.94, 3.87, 9.78], "O14": [0.79, 6.19, 8.51], "O19": [2.64, 8.51, 7.66], "O22": [10.25, 4.61, 9.89], "O25": [10.6, 4.0, 7.44], "O26": [0.12, 9.09, 8.16], "O31": [4.62, 7.4, 9.18], "O38": [10.72, 8.75, 5.17], "O42": [9.89, 6.76, 6.44], "O48": [3.74, 4.94, 7.98], "O50": [1.69, 5.61, 2.96], "O55": [7.67, 10.33, 1.16], "O59": [9.13, 0.91, 1.22], "O66": [6.0, 3.64, 7.89], "O69": [1.86, 7.31, 4.98], "O72": [0.11, 9.99, 10.47], "Si86": [0.98, 5.13, 9.7], "Zr92": [9.06, 7.62, 4.56], "Zr97": [9.35, 9.24, 9.35], "Zr102": [1.83, 9.71, 9.12], "Zr106": [0.92, 7.59, 6.81], "Nb108": [3.78, 6.79, 7.47]}}]}